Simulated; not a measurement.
{"material": "amorphous Sb₄₄Te₅₆", "nominal_atomic_percent": {"Sb": 44.0, "Te": 56.0}, "how_its_cells_were_made": "A learned potential (a NEP) cooled 6 melts of about 100 atoms (starting temperature 1200 K) at 0.7 to 6.3 K/ps, under 0.3 GPa, and another, PET-MAD, annealed them. VASP, in r²SCAN+rVV10 without spin, then relaxed each glass's atoms and volume at 0 K. The melts were cooled under a load, which was chosen to bring six trial glasses near their measured densities. So fast a quench leaves more disorder than a real glass has, and the composition may really crystallise or unmix.", "cell": "Number 5 of 6. One cell's values scatter about the glass's.", "atoms_in_the_cell": {"Sb": 44, "Te": 56}, "structure": {"method": "A learned potential's quench, last relaxed in r²SCAN+rVV10 by our DFT code.", "cubic_cell_side_angstrom": 15.202, "positions_angstrom": {"Sb": [[14.15, 1.31, 1.48], [8.65, 14.28, 3.76], [0.62, 10.37, 6.4], [6.1, 12.82, 6.73], [15.16, 5.0, 6.9], [6.34, 9.35, 14.3], [1.79, 3.69, 14.77], [2.98, 5.82, 13.15], [6.06, 2.87, 4.62], [10.04, 0.12, 6.14], [11.61, 4.01, 8.98], [12.77, 8.51, 0.75], [11.83, 14.11, 12.76], [4.06, 4.48, 9.92], [6.94, 5.38, 0.31], [8.3, 8.18, 3.35], [13.95, 12.0, 12.72], [2.51, 12.27, 5.31], [7.84, 4.27, 9.47], [10.27, 7.69, 14.59], [8.87, 8.56, 10.34], [14.04, 14.78, 7.34], [6.12, 10.25, 8.2], [2.84, 1.04, 6.48], [13.05, 6.67, 12.16], [10.8, 12.47, 9.04], [1.8, 14.85, 14.5], [7.72, 14.71, 12.98], [2.28, 8.1, 14.9], [12.13, 0.22, 10.18], [0.62, 9.57, 2.47], [10.7, 3.07, 12.77], [12.3, 8.77, 5.97], [10.71, 4.43, 4.74], [0.18, 12.64, 8.77], [1.17, 7.88, 9.93], [1.83, 8.24, 4.79], [2.92, 5.62, 2.95], [5.11, 0.63, 9.88], [5.61, 11.41, 3.07], [12.35, 0.6, 3.81], [3.79, 8.57, 11.01], [14.21, 3.79, 3.04], [5.47, 0.27, 1.24]], "Te": [[9.58, 10.12, 8.0], [12.75, 3.05, 6.15], [7.16, 6.94, 13.1], [8.32, 3.08, 14.37], [7.44, 2.1, 2.23], [14.03, 10.97, 4.27], [7.19, 13.44, 0.32], [9.34, 5.99, 1.83], [4.06, 3.71, 1.23], [8.06, 11.65, 4.81], [11.08, 9.16, 12.05], [1.64, 0.64, 1.93], [14.29, 6.94, 4.8], [6.94, 10.58, 10.99], [8.03, 7.22, 6.01], [10.86, 0.72, 14.65], [11.79, 12.93, 6.39], [13.22, 10.94, 9.53], [0.49, 14.47, 5.05], [6.15, 3.25, 11.51], [5.0, 14.19, 3.79], [0.24, 5.61, 1.19], [11.1, 13.6, 2.55], [4.89, 8.03, 1.17], [14.83, 1.12, 13.59], [8.76, 9.97, 0.48], [7.98, 14.44, 8.1], [12.3, 5.06, 14.39], [2.84, 10.22, 13.1], [1.58, 3.68, 4.58], [14.5, 12.47, 0.32], [8.56, 2.99, 6.03], [2.36, 6.56, 7.75], [9.57, 1.34, 10.36], [6.09, 6.47, 9.13], [4.61, 9.81, 5.18], [9.93, 5.45, 11.01], [2.39, 11.78, 2.47], [5.35, 13.69, 11.79], [9.48, 12.58, 12.26], [0.21, 14.03, 11.29], [11.16, 2.75, 2.36], [14.55, 8.6, 13.64], [4.8, 2.97, 7.6], [5.51, 5.59, 4.32], [0.72, 5.52, 11.48], [12.03, 11.18, 0.21], [13.45, 2.69, 10.74], [10.55, 6.65, 7.06], [3.48, 14.04, 8.21], [3.41, 10.62, 9.09], [10.88, 9.29, 3.57], [13.29, 6.33, 8.83], [2.61, 1.75, 10.99], [3.83, 1.56, 13.6], [0.86, 1.96, 8.25]]}}, "density": {"method": "The volume that VASP's r²SCAN+rVV10 gave after the learned potential's quench.", "known_error": "It was about 4% under the measured density in 32 chalcogenide glasses and films.", "g_per_cm3": 5.91}, "thermal_conductivity": {"method": "Calculated by the harmonic theory of Allen and Feldman, in r²SCAN+rVV10 without spin, by our plane-wave PAW DFT code. That relaxed the cell's atoms again at its volume, to 0.003 eV/Å, and found its force constants by perturbation theory, at 300 eV and Γ. They were interpolated to 4×4×4 wavevectors, with the long-ranged forces of the Born charges. A mode's diffusivity sums its couplings to the others by the heat flux, and we gave that sum's delta function a Gaussian's standard deviation of 0.26 meV, which is four spacings of the lower half of the modes. The modes have Bose–Einstein statistics, and the structure is frozen at every temperature. Anharmonicity, the long free paths of sound waves, any electrons' heat and a film's interfaces are left out.", "known_error": "It usually reads low, and it failed its check on changes. For about 35 chalcogenide glasses and films at room temperature, it gave a median of about 0.75 of the measured value, and 0.6 to 1.15 for eight in ten. Most bulk selenides read about 0.7, as did Ge₂Sb₂Te₅, the best-measured film, while one laboratory's films and two Te-rich glasses mostly read high. It followed the changes among bulk Ge–Ga–Se glasses, but among like tellurides it did worse than assuming none. Other temperatures are unchecked, and many such glasses soften or crystallise below 600 K.", "at_300_k_w_per_m_k": 0.164, "along_x_y_and_z_at_300_k_w_per_m_k": [0.173, 0.147, 0.173], "by_temperature_w_per_m_k": {"100 K": 0.154, "150 K": 0.16, "200 K": 0.163, "250 K": 0.164, "300 K": 0.164, "400 K": 0.165, "500 K": 0.165, "600 K": 0.166}}, "dielectric_response": {"method": "Perturbation theory in r²SCAN+rVV10 by our DFT code, on one shifted k-point, with the ions' part from the harmonic modes at Γ. One soft mode can dominate that part in a cell.", "known_error": "These weren't checked against measurements, and defect levels in a quenched cell's gap can inflate them. In 99 chalcogenide cells the electronic constant was a median 6% above that of a method in VASP, and the static one 9%. In this cell, the program warned that the k-points may be too few for this response.", "electronic_dielectric_constant": 22.5, "static_dielectric_constant": 53.7, "mean_born_charges_e": {"Sb": 2.86, "Te": -2.25}}, "notes_on_the_results": {"remarks": ["5 of the 6 melts showed Bragg peaks at first, and ended amorphous only when cooled again, faster."]}, "run_times": ["r²SCAN+rVV10 relaxation, perturbation theory with a field and Allen–Feldman sums in our DFT code (100 atoms): 3,216 s on 16 vCPUs (AMD EPYC)."]}